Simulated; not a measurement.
{"formula": "SiC", "crystal": "4H-SiC", "space_group": "P6_3mc", "property": "how much a point defect lowers the lattice thermal conductivity", "of": {"defect": "W on C's site", "site": "2b (0.3333, 0.6667, 0.4381)", "charge": 0, "unpaired_electrons": 0, "guest's_distance_from_that_site_in_r²SCAN_Å": 1.07, "masses_amu": {"W": 183.8, "C": 12.0}, "1e20_per_cm3_as_percent_of_the_atoms": 0.1}, "series": ["Defects on C's site in 4H-SiC, at a charge of 0, as scatterers of heat", "W on C's site in 4H-SiC, at each charge, as a scatterer of heat", "W on C's site in different crystals, at a charge of 0, as a scatterer of heat"], "method": {"programs": "VASP 6.6.1 for the forces, phono3py 4.13 for three-phonon scattering and the Boltzmann equation, FourPhonon 1.3 for four-phonon scattering, and our own scripts for the sum over the three lowest branches, isotope scattering (by Tamura's formula), relaxations, force constants and T-matrix", "steps": ["The defect's spin and starting structure were taken from a separate search of ours in VASP, among several structures. By that search's energies in r²SCAN, set against HSE06's band edges, this is its stable charge for Fermi levels from 1.87 to 2.99 eV above the valence-band top, in a gap of 3.14 eV.", "It was relaxed in r²SCAN in supercells of 72 and 256 sites, and from r²SCAN's structure in HSE06 and in PBEsol in 72, each at that method's own lattice constants. Since one k-point can distort a defect in the small supercell, r²SCAN relaxed it there with 3 symmetric ones, and the force that one alone then leaves was taken out of the other two methods' relaxations. Its distances and stretching constants are given for the large supercell in r²SCAN, and for the small one in the other two.", "In each of those, force constants were calculated for the guest and its first neighbours, and for any far-moved or spin-bearing atoms and their neighbours, by moves of ±0.02 Å, with symmetry used for equivalent atoms. In r²SCAN's small supercell that was done for the nearest 20 atoms, out to about the second neighbours, and every method takes the outer ones' part from there. HSE06 and PBEsol take the change from the small supercell to the large one from r²SCAN. Further out, to about 8 Å, the change in the force constants comes from the defect's strain and the pure crystal's third-order constants.", "Each phonon's rate of scattering is the T-matrix's, which holds to all orders for one defect in an endless crystal (after Mingo and others, 2010). It's averaged over the defect's orientations, multiplied by the concentration, and added to the phonon's other rates. A rate that is given for a frequency is a weighted mean over the phonons within about 12% of it, each scaled to it as the fourth power (or within about 20% and as the square, for the pure crystal's). So near a sharp resonance it can be far from the rate at that very frequency. Mass and bonds interfere, so their separate parts don't add up to the whole. A resonance here is a frequency at which one scattering channel's phase shift rises through an odd multiple of π/2, where that channel scatters as strongly as it can. It may be sharp or very broad, and is counted only if the shift goes on by at least 0.1π before it falls back. The shifts are found with the crystal's spectrum smoothed over about 0.2% of its highest frequency, so a resonance that needs a sharper feature of that spectrum, such as a flat band's edge, isn't counted. In 200 tests on coarser grids of frequencies and wavevectors, 96% gave the same result within 3%. In the others the lowest resonance moved by up to 60%, or was found on only one grid.", "The pure crystal was relaxed in each method, at 0 K and with no thermal expansion. HSE06's was relaxed in r²SCAN with the hybrid's change in the forces and stress added, as found in a supercell of 72 atoms.", "Its harmonic force constants come from moving each atom by ±0.02 Å, in r²SCAN in a supercell of 256 atoms. HSE06's and PBEsol's are those, plus the method's own difference from r²SCAN in 72 atoms. Each supercell has one k-point, away from Γ, and a cutoff of 420 eV. The dipoles' long-range part has VASP's Born charges in PBEsol, and the electronic permittivity in r²SCAN from our DFT code. It's multiplied by 1.02 in HSE06 and 0.92 in PBEsol, as fitted to their distant force constants.", "Its third- and fourth-order constants were fitted to the forces in small, randomly shaken supercells, in r²SCAN and in PBEsol. HSE06 has no fit of its own. It takes r²SCAN's, with the third order multiplied by 1.03, the ratio of the two methods' cubic forces in one shaken supercell.", "The conductivity is the lattice's alone, with three-phonon, four-phonon and natural isotope scattering, and is a mean over directions unless one is named. Relaxation times were summed over a mesh of 3,703 wavevectors, except in the three lowest branches, which our own script summed over 6,000 distinct ones that crowd towards Γ. There the three- and four-phonon rates are interpolated, with the three-phonon ones near Γ calculated on meshes two and four times as fine. For longer waves than were calculated, both are taken to fall as the square of the frequency. What the full solution of the Boltzmann equation adds to the relaxation times' result was taken from a mesh of 1,125 wavevectors, and the tunnelling between branches was added."], "known_error": "This method missed our pass mark against measurements at 300 K. For 11 impurities that give few free carriers, r²SCAN's added thermal resistivity is typically off by a factor of 1.6, either way, where the mark was 1.5. The worst three are off by 2.5 to 3, and the conductivity itself typically by 22%. Of 21 pairs of their samples that differ clearly, 15 are in the right order. A twelfth impurity gave no result. The change in the force constants is cut off beyond the nearest atoms, in every method alike. Against r²SCAN's own forces for a frozen sound wave, on ten dopants, that put the bonds' part of the scattering off by about 10% in the middle of the acoustic band, and by a typical factor of 1.5 (2.7 at worst) at the lowest frequencies tested, either way. Against published calculations of 12 defects, r²SCAN's added resistivity is within 40% for nine. For three shallow dopants it's about two to four times smaller than theirs, which we haven't explained."}, "results": {"r²SCAN": {"mean_conductivity_at_300_K_W_per_m_K": {"pure": 412, "1e17 per cm³": 404, "1e18 per cm³": 360, "1e19 per cm³": 241, "1e20 per cm³": 90.7, "1e21 per cm³": 24.2}, "defects_per_cm3_that_lower_it_by": {"a tenth": 7.1e+17, "half": 1.6e+19}, "with_1e20_defects_per_cm3": {"fall_at_300_K_percent": 78, "added_thermal_resistivity_at_300_K_m_K_per_kW": 8.6, "conductivity_at_300_K_with_part_of_the_scattering_W_per_m_K": {"the change of mass alone": 124, "the change of the bonds alone": 196}, "other_conductivities_W_per_m_K": {"across c, at 300 K": {"pure": 438, "with_defects": 92.8}, "along c, at 300 K": {"pure": 361, "with_defects": 86.3}, "at 200 K": {"pure": 898, "with_defects": 126}, "at 400 K": {"pure": 260, "with_defects": 75.0}, "at 600 K": {"pure": 150, "with_defects": 58.2}, "with boundaries that limit free paths to 20 nm, at 300 K": {"pure": 32.1, "with_defects": 20.3}, "with boundaries that limit free paths to 100 nm, at 300 K": {"pure": 93.8, "with_defects": 35.5}, "with boundaries that limit free paths to 1000 nm, at 300 K": {"pure": 233, "with_defects": 50.0}}, "below_which_half_of_the_heat_is_carried_by_relaxation_times_at_300_K": {"frequency_THz": {"pure": 5.1}, "free_path_nm": {"pure": 700}}, "mean_scattering_rates_of_phonons_at_300_K_per_ns": {"2 THz": {"by_the_defects": 5.0, "by_their_mass_alone": 4.3, "by_their_bonds_alone": 0.33, "in_the_pure_crystal": 1.9}, "3 THz": {"by_the_defects": 77, "by_their_mass_alone": 52, "by_their_bonds_alone": 1.7, "in_the_pure_crystal": 6.6}, "4 THz": {"by_the_defects": 770, "by_their_mass_alone": 700, "by_their_bonds_alone": 6.2, "in_the_pure_crystal": 6.6}, "6 THz": {"by_the_defects": 140, "by_their_mass_alone": 140, "by_their_bonds_alone": 66, "in_the_pure_crystal": 22}, "8 THz": {"by_the_defects": 200, "by_their_mass_alone": 64, "by_their_bonds_alone": 200, "in_the_pure_crystal": 30}, "12 THz": {"by_the_defects": 180, "by_their_mass_alone": 79, "by_their_bonds_alone": 170, "in_the_pure_crystal": 100}}}, "lowest_resonance": {"frequency_THz": 3.8}, "the_guest's_neighbours": [{"to": "1 Si", "distance_Å": 2.21, "stretching_constant_eV_per_Å2": 22.9}, {"to": "2 Si", "distance_Å": 2.23, "stretching_constant_eV_per_Å2": 18.9}, {"to": "2 C", "distance_Å": 2.35, "stretching_constant_eV_per_Å2": 6.5}, {"to": "1 Si", "distance_Å": 2.64, "stretching_constant_eV_per_Å2": 1.6}], "C's_neighbours_in_the_pure_crystal": [{"to": "3 Si", "distance_Å": 1.88, "stretching_constant_eV_per_Å2": 10.3}, {"to": "1 Si", "distance_Å": 1.89, "stretching_constant_eV_per_Å2": 9.6}], "principal_stiffnesses_against_moving_that_atom_alone_eV_per_Å2": {"W": [21.7, 35.6, 42.0], "C in the pure crystal": [25.0, 25.5, 25.5]}}, "HSE06": {"mean_conductivity_at_300_K_W_per_m_K": {"pure": 454, "1e17 per cm³": 444, "1e18 per cm³": 391, "1e19 per cm³": 257, "1e20 per cm³": 95.1, "1e21 per cm³": 25.3}, "defects_per_cm3_that_lower_it_by": {"a tenth": 6.2e+17, "half": 1.5e+19}, "with_1e20_defects_per_cm3": {"fall_at_300_K_percent": 79, "added_thermal_resistivity_at_300_K_m_K_per_kW": 8.3, "conductivity_at_300_K_with_part_of_the_scattering_W_per_m_K": {"the change of mass alone": 129, "the change of the bonds alone": 216}, "other_conductivities_W_per_m_K": {"across c, at 300 K": {"pure": 482, "with_defects": 97.3}, "along c, at 300 K": {"pure": 396, "with_defects": 90.5}, "at 200 K": {"pure": 973, "with_defects": 131}, "at 400 K": {"pure": 287, "with_defects": 79.0}, "at 600 K": {"pure": 165, "with_defects": 61.5}, "with boundaries that limit free paths to 20 nm, at 300 K": {"pure": 33.0, "with_defects": 20.9}, "with boundaries that limit free paths to 100 nm, at 300 K": {"pure": 98.2, "with_defects": 36.7}, "with boundaries that limit free paths to 1000 nm, at 300 K": {"pure": 251, "with_defects": 51.8}}, "below_which_half_of_the_heat_is_carried_by_relaxation_times_at_300_K": {"frequency_THz": {"pure": 5.1}, "free_path_nm": {"pure": 820}}, "mean_scattering_rates_of_phonons_at_300_K_per_ns": {"2 THz": {"by_the_defects": 4.8, "by_their_mass_alone": 4.3, "by_their_bonds_alone": 0.29, "in_the_pure_crystal": 1.8}, "3 THz": {"by_the_defects": 63, "by_their_mass_alone": 52, "by_their_bonds_alone": 1.5, "in_the_pure_crystal": 6.0}, "4 THz": {"by_the_defects": 750, "by_their_mass_alone": 680, "by_their_bonds_alone": 5.4, "in_the_pure_crystal": 5.9}, "6 THz": {"by_the_defects": 150, "by_their_mass_alone": 140, "by_their_bonds_alone": 56, "in_the_pure_crystal": 20}, "8 THz": {"by_the_defects": 200, "by_their_mass_alone": 64, "by_their_bonds_alone": 200, "in_the_pure_crystal": 30}, "12 THz": {"by_the_defects": 180, "by_their_mass_alone": 79, "by_their_bonds_alone": 160, "in_the_pure_crystal": 91}}}, "lowest_resonance": {"frequency_THz": 3.9}, "the_guest's_neighbours": [{"to": "1 Si", "distance_Å": 2.2, "stretching_constant_eV_per_Å2": 23.4}, {"to": "2 Si", "distance_Å": 2.22, "stretching_constant_eV_per_Å2": 19.6}, {"to": "2 C", "distance_Å": 2.35, "stretching_constant_eV_per_Å2": 7.0}, {"to": "1 Si"}], "C's_neighbours_in_the_pure_crystal": [{"to": "3 Si", "distance_Å": 1.88, "stretching_constant_eV_per_Å2": 10.8}, {"to": "1 Si", "distance_Å": 1.89, "stretching_constant_eV_per_Å2": 10.1}], "principal_stiffnesses_against_moving_that_atom_alone_eV_per_Å2": {"W": [22.9, 36.6, 43.4], "C in the pure crystal": [25.8, 26.3, 26.3]}}, "PBEsol": {"mean_conductivity_at_300_K_W_per_m_K": {"pure": 415, "1e17 per cm³": 405, "1e18 per cm³": 356, "1e19 per cm³": 233, "1e20 per cm³": 87.4, "1e21 per cm³": 23.5}, "defects_per_cm3_that_lower_it_by": {"a tenth": 5.9e+17, "half": 1.5e+19}, "with_1e20_defects_per_cm3": {"fall_at_300_K_percent": 79, "added_thermal_resistivity_at_300_K_m_K_per_kW": 9.0, "conductivity_at_300_K_with_part_of_the_scattering_W_per_m_K": {"the change of mass alone": 119, "the change of the bonds alone": 190}, "other_conductivities_W_per_m_K": {"across c, at 300 K": {"pure": 440, "with_defects": 89.6}, "along c, at 300 K": {"pure": 363, "with_defects": 83.1}, "at 200 K": {"pure": 888, "with_defects": 120}, "at 400 K": {"pure": 262, "with_defects": 72.4}, "at 600 K": {"pure": 151, "with_defects": 56.1}, "with boundaries that limit free paths to 20 nm, at 300 K": {"pure": 31.6, "with_defects": 20.0}, "with boundaries that limit free paths to 100 nm, at 300 K": {"pure": 92.0, "with_defects": 34.6}, "with boundaries that limit free paths to 1000 nm, at 300 K": {"pure": 230, "with_defects": 48.4}}, "below_which_half_of_the_heat_is_carried_by_relaxation_times_at_300_K": {"frequency_THz": {"pure": 4.9}, "free_path_nm": {"pure": 850}}, "mean_scattering_rates_of_phonons_at_300_K_per_ns": {"2 THz": {"by_the_defects": 6.1, "by_their_mass_alone": 5.2, "by_their_bonds_alone": 0.4, "in_the_pure_crystal": 2.2}, "3 THz": {"by_the_defects": 110, "by_their_mass_alone": 73, "by_their_bonds_alone": 2.1, "in_the_pure_crystal": 6.0}, "4 THz": {"by_the_defects": 700, "by_their_mass_alone": 770, "by_their_bonds_alone": 7.7, "in_the_pure_crystal": 5.8}, "6 THz": {"by_the_defects": 140, "by_their_mass_alone": 110, "by_their_bonds_alone": 90, "in_the_pure_crystal": 23}, "8 THz": {"by_the_defects": 200, "by_their_mass_alone": 61, "by_their_bonds_alone": 190, "in_the_pure_crystal": 35}, "12 THz": {"by_the_defects": 190, "by_their_mass_alone": 88, "by_their_bonds_alone": 170, "in_the_pure_crystal": 100}}}, "lowest_resonance": {"frequency_THz": 3.6}, "the_guest's_neighbours": [{"to": "3 Si", "distance_Å": 2.24}, {"to": "2 C", "distance_Å": 2.33}, {"to": "1 Si", "distance_Å": 2.68}], "C's_neighbours_in_the_pure_crystal": [{"to": "3 Si", "distance_Å": 1.88, "stretching_constant_eV_per_Å2": 10.4}, {"to": "1 Si", "distance_Å": 1.9, "stretching_constant_eV_per_Å2": 9.7}], "principal_stiffnesses_against_moving_that_atom_alone_eV_per_Å2": {"W": [20.3, 34.0, 39.0], "C in the pure crystal": [23.9, 24.5, 24.5]}}}, "structure": {"host": {"cell_in_Å": {"r²SCAN": {"a": 3.076, "c": 10.071}, "HSE06": {"a": 3.069, "c": 10.048}, "PBEsol": {"a": 3.079, "c": 10.08}}, "sites_in_r²SCAN": [["Si", "2a", 0.0, 0.0, 0.0], ["Si", "2b", 0.3333, 0.6667, 0.25], ["C", "2a", 0.0, 0.0, 0.1874], ["C", "2b", 0.3333, 0.6667, 0.4381]], "starting_structure": "a calculated one from the Alexandria database"}, "the_guest's_place_in_r²SCAN_as_fractions_of_the_cell": [0.975, 0.488, 0.391], "nearby_atoms_in_r²SCAN_in_Å_from_the_guest_with_x_along_a_and_y_in_the_plane_of_a_and_b": [["W", 0.0, 0.0, 0.0], ["Si", 1.05, 0.6, -1.85], ["Si", 0.96, -1.52, 1.31], ["Si", -0.84, 1.6, 1.31], ["C", -2.26, 0.47, 0.47], ["C", -0.72, -2.19, 0.47], ["C", 0.87, -1.3, -2.08], ["C", -0.69, 1.4, -2.08], ["Si", 2.13, 1.23, 0.97], ["Si", -2.24, 0.46, -1.45], ["Si", -0.72, -2.18, -1.45], ["Si", -2.27, -1.31, 1.13], ["C", -2.27, -1.31, -2.08]]}, "notes": {"on all the methods": ["These values are for this defect alone, spread at random, with no clusters or precipitates. The higher concentrations may be far more than the crystal can dissolve.", "In r²SCAN the guest has moved 1.1 Å off the site of the C that it replaces, so it isn't a plain substitution, and is more like an interstitial beside a vacancy.", "Spin–orbit coupling is left out.", "In r²SCAN, the added resistivity at 1e20 per cm³ changes by 5.4% without the finest mesh of wavevectors, by relaxation times, and by 4.6% if the second neighbours' own force constants come from the strain alone.", "In the small supercell, one k-point leaves a force of up to 0.18 eV/Å in r²SCAN on the structure that was relaxed with several. So the defect feels its periodic images strongly there, and the other methods' differences from r²SCAN are less sure.", "The pure crystal's own force constants and scattering rates were calculated once beforehand, in 392 core-hours, which the runs below leave out."]}, "run_times": ["r²SCAN relaxation in VASP, 3 runs (72 to 256 atoms): 399 to 2,223 s each on 32 vCPUs (AMD EPYC, Intel Xeon).", "r²SCAN relaxation in VASP (72 atoms): 52 s on 16 vCPUs (AMD EPYC).", "r²SCAN force constants in VASP, 2 runs (72 atoms): 169 to 2,022 s each on 16 vCPUs (AMD EPYC, Intel Xeon).", "the change in the force constants, and the supercell's stability, 4 runs: 2 s each on 4 vCPUs (AMD EPYC).", "r²SCAN force constants in VASP, 6 runs (256 atoms): 1,165 to 3,077 s each on 32 vCPUs (AMD EPYC, Intel Xeon).", "the T-matrix, and the Boltzmann equation in phono3py, 3 runs: 349 to 440 s each on 16 vCPUs (AMD EPYC).", "the scattering's phase shifts, for any resonances, 3 runs: 64 to 95 s each on 16 vCPUs (AMD EPYC).", "HSE06 relaxation in VASP (72 atoms): 219 s on 16 vCPUs (Intel Xeon).", "HSE06 force constants in VASP, 2 runs (72 atoms): 597 to 2,327 s each on 16 vCPUs (AMD EPYC).", "PBEsol relaxation in VASP (72 atoms): 74 s on 16 vCPUs (Intel Xeon).", "PBEsol force constants in VASP (72 atoms): 512 s on 16 vCPUs (AMD EPYC)."]}